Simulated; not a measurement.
{"formula": "SrTa2O6", "space_group": "Pnma", "property": "large polarons", "method": {"name": "r²SCAN, by Fröhlich's model and Feynman's solution of it, from the band masses, the Born charges and the vibrations at Γ", "program": "dft", "known_error": "In our tests on six simple semiconductors and halides, the electrons' coupling lay within 20% of the value that follows from measurements in five (listed by Devreese, arXiv:cond-mat/0004497) and was half of it in CuCl (whose measured phonon we took from memory), and holes, edges of d or f bands and compounds of Pb, Bi or Po weren't tested."}, "notes": ["Spin–orbit coupling is left out. Where the edge is made of the p, d or f levels of Ta, it can change a mass severalfold, and the other values change with the mass.", "Masses are in electron masses, at the polar phonons' energy from each band edge, and α is the Fröhlich coupling. The model leaves out short-range forces, which can trap a carrier whatever its α.", "The remaining notes are on the crystal's structure and ground state.", "In a wide-gap oxide of Ti, V, Nb, Ta, Mo or W, the gap in r²SCAN is typically 0 to 15% below the measured edge of absorption, by our tests."], "caution": "Some of these results are doubtful; see the notes after them.", "values": {"electron_frohlich_coupling": 3.17, "electron_polaron_binding_meV": 245, "electron_polaron_mass_m_e": 2.6, "hole_frohlich_coupling": 7.85, "hole_polaron_binding_meV": null, "hole_polaron_mass_m_e": null, "mean_longitudinal_polar_phonon_meV": 75}, "structure": {"cell": {"a": 11.044, "b": 7.639, "c": 5.625}, "sites": [["Sr", "4c", 0.0395, 0.25, 0.0378], ["Ta", "8d", 0.1425, 0.5043, 0.5355], ["O", "4c", 0.1459, 0.25, 0.4699], ["O", "4c", 0.3702, 0.25, 0.1384], ["O", "8d", 0.0242, 0.5336, 0.2819], ["O", "8d", 0.2135, 0.0488, 0.859]], "relaxed_in": "r²SCAN", "starting_structure": "a measured one from the Crystallography Open Database"}, "ground_state": {"method": "r²SCAN", "program": "dft", "energy_above_hull_meV_per_atom": 0, "magnetic_order": "none"}, "notes_on_the_results": {"notes": ["ε∞ is 4.47 and ε₀ is 46.5, and 1/ε∞ − 1/ε₀, as a mean over directions, is 0.198. The longitudinal polar modes that screen most lie between 36 and 106 meV.", "Electrons, at Γ: the conductivity mass is 1.1, and α uses ⟨√m⟩² = 1.3. Summed over the polar modes, α is 3.17, and with a mean phonon of 74 meV the length √(ħ/2mω) is 6.2 Å. The polaron is bound by 245 meV, and its mass is 2.6. With the band's anisotropy, the coupling is taken to add to the polaron's mass as α = 3.76 would in a round band. By direction and band, the masses run from about 0.62 to 4.4 or more, so one mass stands for them only roughly.", "Holes, at Γ: the conductivity mass is 7.2, and α uses ⟨√m⟩² = 8.1. Summed over the polar modes, α is 7.85, and with a mean phonon of 74 meV the length √(ħ/2mω) is 2.5 Å. The polaron is bound by 703 meV, and its mass is 290. The polaron's binding and mass count as no value, since so strongly coupled a carrier may well trap itself and hop, which a large polaron's model doesn't describe."]}, "run_times": {"this_property": ["r²SCAN DFPT Γ-point phonons, permittivity and Born charges with their ground state (36 atoms, 24 k-points, 96-point k-mesh for the field's response in a reduced basis): 3.7 min on one H100 GPU.", "r²SCAN single point with band energies (36 atoms, 24 k-points, bands at 56 k-points): 26 s on 16 vCPUs (AMD EPYC).", "Together these used 6.9 vCPU-minutes and 3.7 min of an H100."]}}